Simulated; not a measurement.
{"series": "Capture at the (0/-1) level of V_Si in 4H-SiC, alone and with a neighbouring defect", "what_changes": "the neighbour", "about": "These values are gathered from the members' own records, and the series may have further members that aren't given here. A pair of members is compared in the methods that have both. The methods disagree on it if two put it in opposite orders, each by more than any stated margin, and it's otherwise too close to tell if one is within that margin. Signs are counted likewise. A percentage is null where the mean size is within the margin. Agreement between methods doesn't show that they're right.", "quantities": [{"quantity": "the level above the valence band, in eV", "methods_and_checks": ["DFT, in supercells of 120 to 224 sites, with the screened hybrid HSE06, r²SCAN with 1/ε∞ of exact exchange (DD-r²SCAN), the middle-range hybrid HISS and plain r²SCAN. Each has its own band edges and its own curves, along the line between the two charges' minima. A small v is a vacancy. HSE06's levels passed their lab check, missing 55 measured ones, mostly in Si, Ge and GaN, by 0.13 eV on average (10% of the gap), while HISS's and r²SCAN's failed it. HSE06's differences within a host missed by 0.14 eV, nearly their own mean size, its only three in oxides were about 0.4 eV too shallow, and no gate oxide or silicon nitride was checked."], "members": [{"member": "V_Si", "note": "It lies on the quasi-cubic site of Si."}, {"member": "V_Si–v_C", "note": "It lies on the hexagonal site of C and the hexagonal site of Si. Its own record has further notes.", "HSE06": 1.69, "DD-r²SCAN": 1.89, "HISS": 2.1, "r²SCAN": 1.27}, {"member": "V_Si–v_Si", "note": "It lies on the hexagonal site of Si and the quasi-cubic site of Si. Its own record has further notes. The search for starts, in HSE06 or r²SCAN, met a state well under its own lowest V_Si–v_Si(0), at this charge or another, in which the host had rearranged further or another defect had formed. That state wasn't taken as a start.", "HSE06": 1.55, "DD-r²SCAN": 1.78, "r²SCAN": 1.16}, {"member": "Be_Si–V_Si", "note": "It lies on the hexagonal site of Si and the quasi-cubic site of Si. Its own record has further notes.", "HSE06": 0.58, "DD-r²SCAN": 0.76, "HISS": 0.91}, {"member": "B_C–V_Si", "note": "It lies on the quasi-cubic site of C and the quasi-cubic site of Si.", "DD-r²SCAN": 2.18}, {"member": "B_Si–V_Si", "note": "It lies on the hexagonal site of Si and the quasi-cubic site of Si.", "DD-r²SCAN": 1.66, "HISS": 1.49, "r²SCAN": 1.43}, {"member": "C_Si–V_Si", "note": "It lies on the quasi-cubic site of Si and the quasi-cubic site of Si.", "HSE06": 2.03, "DD-r²SCAN": 2.11, "HISS": 2.06, "r²SCAN": 1.82}, {"member": "F_C–V_Si", "note": "It lies on the hexagonal site of Si and the quasi-cubic site of C.", "HSE06": 2.54, "DD-r²SCAN": 2.69, "HISS": 2.85, "r²SCAN": 2.19}, {"member": "V_Si–F_i", "note": "It lies on the hexagonal site of Si.", "HSE06": 1.35, "DD-r²SCAN": 1.49, "HISS": 1.31, "r²SCAN": 1.27}, {"member": "Mg_Si–V_Si", "note": "It lies on the hexagonal site of Si and the quasi-cubic site of Si.", "HSE06": 0.72, "DD-r²SCAN": 0.88, "HISS": 0.98}, {"member": "Al_Si–V_Si", "note": "It lies on the hexagonal site of Si and the quasi-cubic site of Si.", "HSE06": 1.54, "HISS": 1.5, "r²SCAN": 1.44}, {"member": "Si_C–V_Si", "note": "It lies on the quasi-cubic site of C and the quasi-cubic site of Si.", "DD-r²SCAN": 2.31, "HISS": 2.34, "r²SCAN": 1.91}, {"member": "Cl_C–V_Si", "note": "It lies on the hexagonal site of C and the hexagonal site of Si. Its own record has further notes.", "HSE06": 2.79, "DD-r²SCAN": 2.96, "HISS": 3.19, "r²SCAN": 2.38}, {"member": "Sc_Si–V_Si", "note": "It lies on the quasi-cubic site of Si and the quasi-cubic site of Si. Its own record has further notes.", "HSE06": 1.58, "DD-r²SCAN": 1.71, "HISS": 1.55}, {"member": "Ga_Si–V_Si", "note": "It lies on the hexagonal site of Si and the quasi-cubic site of Si.", "HSE06": 1.55, "DD-r²SCAN": 1.68, "HISS": 1.51, "r²SCAN": 1.45}, {"member": "Ge_Si–V_Si", "note": "It lies on the hexagonal site of Si and the quasi-cubic site of Si. Its own record has further notes.", "HSE06": 2.0, "DD-r²SCAN": 2.08, "HISS": 2.03}]}, {"quantity": "the mean of the two charges' relaxation energies, in eV", "methods_and_checks": ["DFT, in supercells of 120 to 224 sites, with the screened hybrid HSE06, r²SCAN with 1/ε∞ of exact exchange (DD-r²SCAN), the middle-range hybrid HISS and plain r²SCAN. Each has its own band edges and its own curves, along the line between the two charges' minima. A small v is a vacancy. These missed their lab check: 20 in HSE06, mostly in GaN, were too large by 0.17 eV on average (53% of their mean), as an offset and not a factor, though changes within a host were good to 28%."], "members": [{"member": "V_Si", "note": "It lies on the quasi-cubic site of Si.", "HSE06": 0.38, "DD-r²SCAN": 0.38}, {"member": "V_Si–v_C", "note": "It lies on the hexagonal site of C and the hexagonal site of Si. Its own record has further notes.", "HSE06": 0.62, "DD-r²SCAN": 0.64, "HISS": 0.58, "r²SCAN": 0.49}, {"member": "V_Si–v_Si", "note": "It lies on the hexagonal site of Si and the quasi-cubic site of Si. Its own record has further notes.", "HSE06": 0.26, "DD-r²SCAN": 0.27, "HISS": 0.3, "r²SCAN": 0.24}, {"member": "Be_Si–V_Si", "note": "It lies on the hexagonal site of Si and the quasi-cubic site of Si. Its own record has further notes. r²SCAN's rests on an extended curve.", "HSE06": 0.62, "DD-r²SCAN": 0.68, "HISS": 0.85}, {"member": "B_C–V_Si", "note": "It lies on the quasi-cubic site of C and the quasi-cubic site of Si.", "HISS": 0.36}, {"member": "B_Si–V_Si", "note": "It lies on the hexagonal site of Si and the quasi-cubic site of Si.", "HSE06": 0.36, "DD-r²SCAN": 0.37, "HISS": 0.4}, {"member": "C_Si–V_Si", "note": "It lies on the quasi-cubic site of Si and the quasi-cubic site of Si.", "HSE06": 0.36, "DD-r²SCAN": 0.37}, {"member": "F_C–V_Si", "note": "It lies on the hexagonal site of Si and the quasi-cubic site of C.", "HSE06": 0.54, "HISS": 0.63}, {"member": "V_Si–F_i", "note": "It lies on the hexagonal site of Si.", "HISS": 0.36}, {"member": "Mg_Si–V_Si", "note": "It lies on the hexagonal site of Si and the quasi-cubic site of Si.", "HSE06": 0.34, "DD-r²SCAN": 0.37}, {"member": "Al_Si–V_Si", "note": "It lies on the hexagonal site of Si and the quasi-cubic site of Si.", "HSE06": 0.36, "DD-r²SCAN": 0.36, "HISS": 0.4}, {"member": "Si_C–V_Si", "note": "It lies on the quasi-cubic site of C and the quasi-cubic site of Si.", "HSE06": 0.35, "DD-r²SCAN": 0.35, "HISS": 0.39, "r²SCAN": 0.31}, {"member": "Cl_C–V_Si", "note": "It lies on the hexagonal site of C and the hexagonal site of Si. Its own record has further notes.", "HSE06": 0.4, "HISS": 0.51, "r²SCAN": 0.36}, {"member": "Sc_Si–V_Si", "note": "It lies on the quasi-cubic site of Si and the quasi-cubic site of Si. Its own record has further notes.", "HSE06": 0.36, "DD-r²SCAN": 0.36, "HISS": 0.4, "r²SCAN": 0.31}, {"member": "Ga_Si–V_Si", "note": "It lies on the hexagonal site of Si and the quasi-cubic site of Si.", "HSE06": 0.36, "DD-r²SCAN": 0.36, "HISS": 0.4}, {"member": "Ge_Si–V_Si", "note": "It lies on the hexagonal site of Si and the quasi-cubic site of Si. Its own record has further notes.", "HSE06": 0.37, "DD-r²SCAN": 0.37, "HISS": 0.42}]}, {"quantity": "the classical barrier to capturing an electron, in eV, where the level is in the gap and the curves give one under 2.5", "methods_and_checks": ["DFT, in supercells of 120 to 224 sites, with the screened hybrid HSE06, r²SCAN with 1/ε∞ of exact exchange (DD-r²SCAN), the middle-range hybrid HISS and plain r²SCAN. Each has its own band edges and its own curves, along the line between the two charges' minima. A small v is a vacancy. These missed their lab check: half of 16 in HSE06 were 0.12 to 2.3 eV where the measured activation energy is under 0.09, so a high one doesn't show that the real capture is slow."], "members": [{"member": "V_Si", "note": "It lies on the quasi-cubic site of Si."}, {"member": "V_Si–v_C", "note": "It lies on the hexagonal site of C and the hexagonal site of Si. Its own record has further notes."}, {"member": "V_Si–v_Si", "note": "It lies on the hexagonal site of Si and the quasi-cubic site of Si. Its own record has further notes. HSE06's rests on an extended curve."}, {"member": "Be_Si–V_Si", "note": "It lies on the hexagonal site of Si and the quasi-cubic site of Si. Its own record has further notes."}, {"member": "B_C–V_Si", "note": "It lies on the quasi-cubic site of C and the quasi-cubic site of Si. HSE06's and HISS's rest on an extended curve."}, {"member": "B_Si–V_Si", "note": "It lies on the hexagonal site of Si and the quasi-cubic site of Si. HSE06's, DD-r²SCAN's and HISS's rest on an extended curve."}, {"member": "C_Si–V_Si", "note": "It lies on the quasi-cubic site of Si and the quasi-cubic site of Si."}, {"member": "F_C–V_Si", "note": "It lies on the hexagonal site of Si and the quasi-cubic site of C. HSE06's, DD-r²SCAN's, HISS's and r²SCAN's rest on an extended curve.", "HSE06": 0.0, "DD-r²SCAN": 0.05, "HISS": 0.03, "r²SCAN": 0.0}, {"member": "V_Si–F_i", "note": "It lies on the hexagonal site of Si."}, {"member": "Mg_Si–V_Si", "note": "It lies on the hexagonal site of Si and the quasi-cubic site of Si."}, {"member": "Al_Si–V_Si", "note": "It lies on the hexagonal site of Si and the quasi-cubic site of Si."}, {"member": "Si_C–V_Si", "note": "It lies on the quasi-cubic site of C and the quasi-cubic site of Si."}, {"member": "Cl_C–V_Si", "note": "It lies on the hexagonal site of C and the hexagonal site of Si. Its own record has further notes. DD-r²SCAN's and HISS's rest on an extended curve.", "HSE06": 0.0, "DD-r²SCAN": 0.03, "HISS": 0.01, "r²SCAN": 0.01}, {"member": "Sc_Si–V_Si", "note": "It lies on the quasi-cubic site of Si and the quasi-cubic site of Si. Its own record has further notes."}, {"member": "Ga_Si–V_Si", "note": "It lies on the hexagonal site of Si and the quasi-cubic site of Si."}, {"member": "Ge_Si–V_Si", "note": "It lies on the hexagonal site of Si and the quasi-cubic site of Si. Its own record has further notes."}]}, {"quantity": "the classical barrier to capturing a hole, in eV, where the level is in the gap and the curves give one under 2.5", "methods_and_checks": ["DFT, in supercells of 120 to 224 sites, with the screened hybrid HSE06, r²SCAN with 1/ε∞ of exact exchange (DD-r²SCAN), the middle-range hybrid HISS and plain r²SCAN. Each has its own band edges and its own curves, along the line between the two charges' minima. A small v is a vacancy. These missed their lab check: half of 16 in HSE06 were 0.12 to 2.3 eV where the measured activation energy is under 0.09, so a high one doesn't show that the real capture is slow."], "members": [{"member": "V_Si", "note": "It lies on the quasi-cubic site of Si. HSE06's rests on an extended curve."}, {"member": "V_Si–v_C", "note": "It lies on the hexagonal site of C and the hexagonal site of Si. Its own record has further notes. HSE06's, DD-r²SCAN's, HISS's and r²SCAN's rest on an extended curve."}, {"member": "V_Si–v_Si", "note": "It lies on the hexagonal site of Si and the quasi-cubic site of Si. Its own record has further notes."}, {"member": "Be_Si–V_Si", "note": "It lies on the hexagonal site of Si and the quasi-cubic site of Si. Its own record has further notes. HSE06's, DD-r²SCAN's, HISS's and r²SCAN's rest on an extended curve.", "HSE06": 0.0, "DD-r²SCAN": 0.02, "HISS": 0.01, "r²SCAN": 0.0}, {"member": "B_C–V_Si", "note": "It lies on the quasi-cubic site of C and the quasi-cubic site of Si."}, {"member": "B_Si–V_Si", "note": "It lies on the hexagonal site of Si and the quasi-cubic site of Si."}, {"member": "C_Si–V_Si", "note": "It lies on the quasi-cubic site of Si and the quasi-cubic site of Si."}, {"member": "F_C–V_Si", "note": "It lies on the hexagonal site of Si and the quasi-cubic site of C. HSE06's is over 2.5."}, {"member": "V_Si–F_i", "note": "It lies on the hexagonal site of Si."}, {"member": "Mg_Si–V_Si", "note": "It lies on the hexagonal site of Si and the quasi-cubic site of Si. HSE06's, DD-r²SCAN's and HISS's rest on an extended curve."}, {"member": "Al_Si–V_Si", "note": "It lies on the hexagonal site of Si and the quasi-cubic site of Si."}, {"member": "Si_C–V_Si", "note": "It lies on the quasi-cubic site of C and the quasi-cubic site of Si. HSE06's is over 2.5. r²SCAN's rests on an extended curve."}, {"member": "Cl_C–V_Si", "note": "It lies on the hexagonal site of C and the hexagonal site of Si. Its own record has further notes. HSE06's is over 2.5."}, {"member": "Sc_Si–V_Si", "note": "It lies on the quasi-cubic site of Si and the quasi-cubic site of Si. Its own record has further notes."}, {"member": "Ga_Si–V_Si", "note": "It lies on the hexagonal site of Si and the quasi-cubic site of Si."}, {"member": "Ge_Si–V_Si", "note": "It lies on the hexagonal site of Si and the quasi-cubic site of Si. Its own record has further notes."}]}]}